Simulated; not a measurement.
{"formula": "RbKSeO3", "space_group": "P-3m1", "property": "orbital make-up of the electronic states", "method": {"name": "r²SCAN, with Löwdin's projections of the states", "program": "our DFT code", "known_error": "In our tests on 61 crystals, our DFT code and VASP agreed within 0.05 eV on a centre and 1 point on a share nine times in ten, but another choice of orbitals often changes a share by 10 to 60% of itself, and typically moves a centre by 0.1 eV, or by 0.3 for an early metal's d and 0.7 for a metal's p."}, "notes": ["Our DFT code projects the states on free atoms' orbitals, made orthogonal by Löwdin's method, and our own script averages over energy, so counts and shares are approximate.", "A shell's centre is the mean energy of the middle 80% of its filled states, over all its element's atoms, and its marks are the means around their 10% and 90% points. Its count includes its share of the bonds, so a formally empty shell has one too.", "What a shell has below the lowest energy that is counted, as in the 2s bands of N, O and F, is left out, so its count can be short.", "Energies are from the valence-band top, and states are counted down to −12 eV, or −17 for Rb 4p and K 3p. A shell may have gaps between its marks, so its centre is a mean and needn't be a level. Weight in a distant band can pull a mark far out, and the centre too.", "The shares of the highest filled and the lowest empty state are means over any states that are degenerate with them. Those within 0.3 eV can differ, since a flatter band nearby can outweigh that state.", "The rest of the states lies in shells that aren't named, such as most elements' outer s, or in no orbital, as between the atoms. At the lowest empty state it is so large that the named shells are a poor description. Most metals' empty p shells aren't projected on, so their neighbours' counts and shares take in part of that weight.", "These states are calculated without spin–orbit coupling, which would split Rb 4p and Se 4p.", "The remaining notes are on the crystal's structure and ground state.", "The gap in r²SCAN is typically 20 to 30% too narrow, by our tests."], "structure": {"cell": {"a": 6.185, "c": 7.173}, "sites": [["Rb", "2d", "1/3", "2/3", 0.1508], ["K", "1a", 0, 0, 0], ["K", "1b", 0, 0, 0.5], ["Se", "2d", "1/3", "2/3", 0.6653], ["O", "6i", 0.1902, 0.8098, 0.7661]], "relaxed_in": "r²SCAN", "starting_structure": "a calculated one from the Open Quantum Materials Database"}, "values": {"filled_shells": {"Rb 4p": {"electrons_per_atom": 6.0, "centre_eV": -9.34, "lower_mark_eV": -9.5, "upper_mark_eV": -9.2}, "K 3p": {"electrons_per_atom": 6.0, "centre_eV": -11.65, "lower_mark_eV": -11.8, "upper_mark_eV": -11.3}, "Se 4p": {"electrons_per_atom": 2.2, "centre_eV": -4.41, "lower_mark_eV": -5.9, "upper_mark_eV": -1.5}, "O 2p": {"electrons_per_atom": 5.0, "centre_eV": -1.97, "lower_mark_eV": -5.2, "upper_mark_eV": -0.4}}, "shares_within_0.3_eV_of_the_valence_band_top_percent": {"O 2p": 72, "Se 4p": 12, "the rest": 16}, "shares_within_0.3_eV_of_the_conduction_band_bottom_percent": {"Se 4p": 39, "O 2p": 23, "the rest": 38}, "shares_of_the_highest_filled_state_percent": {"O 2p": 76, "Se 4p": 11, "the rest": 14}, "shares_of_the_lowest_empty_state_percent": {"Se 4p": 35, "O 2p": 22, "the rest": 43}}, "ground_state": {"method": "r²SCAN", "program": "our DFT code", "energy_above_hull_meV_per_atom": 0, "magnetic_order": "none"}, "notes_on_the_results": {"notes": ["The highest energy at which Rb 4p holds most of the states is −9.19 eV, and the next band begins 4.20 eV above that. The highest energy at which K 3p holds most of the states is −11.34 eV, and the next band begins 1.15 eV above that.", "The remaining notes are on the crystal's structure and ground state.", "The crystal's relaxation began in space group P-3 with 12 atoms in the primitive cell, and ended within 0.03 Å of the higher symmetry of space group P-3m1."]}, "run_times": {"this_property": ["Our DFT code, r²SCAN single point with density of states (12 atoms, 100 k-points, 968-point k-mesh for the density of states): 24 s on 16 vCPUs (Intel Xeon)."]}}